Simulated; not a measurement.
{"formula": "Fe4Rh4Pt5", "space_group": "I4/m", "property": "plasma frequency and Fermi velocity", "method": {"name": "r²SCAN", "program": "The DFT code and BoltzTraP2 26.3.1", "known_error": "In our tests on 28 metals, its plasma frequencies missed the measured ones by 13% in the median and were mostly too high, most of all in the magnets Fe and FeSn, at 1.7 and 2.6 times the measured."}, "notes": ["BoltzTraP2 interpolated the bands from 3515 irreducible k-points. The sums over the Fermi surface are at 300 K, without spin–orbit coupling. The plasma frequency is Drude's, unscreened. All electrons are taken to have one mean free path λ, which isn't calculated. Correlations that make electrons heavier are left out.", "These are the figures of the magnetic order that is given, and can change much with that order.", "The remaining notes are on the crystal's structure and ground state.", "r²SCAN puts the magnetic metals Cr, Fe and Co too low in energy beside many of their compounds, so one that has been made can seem unstable, most of all where that element is among its competing phases.", "The magnetic orders were compared without spin–orbit coupling, which is strong on Rh, and can change which is lowest.", "r²SCAN can give a metal moments that are too large, or that the real one lacks, and can choose the wrong order."], "caution": "The crystal's structure or ground state is in some doubt; see the notes after the results.", "values": {"plasma_frequency_eV": 3.86, "rms_fermi_velocity_1e5_m_per_s": 3.31, "resistivity_times_mean_free_path_1e-16_ohm_m2": 12.9, "lowest_plasma_frequency_eV": 3.75, "highest_plasma_frequency_eV": 4.08, "resistivity_times_mean_free_path_along_best_axis_1e-16_ohm_m2": 10.5, "resistivity_times_mean_free_path_along_worst_axis_1e-16_ohm_m2": 14.7, "spin_polarisation_of_current_percent": 45}, "structure": {"cell": {"a": 9.74, "c": 3.874}, "sites": [["Fe", "8h", 0.1435, 0.2342, 0], ["Rh", "8h", 0.0842, 0.614, 0], ["Pt", "2a", 0, 0, 0], ["Pt", "8h", 0.306, 0.4472, 0]], "relaxed_in": "r²SCAN", "starting_structure": "a calculated one from the Alexandria database"}, "ground_state": {"method": "r²SCAN", "program": "dft", "energy_above_hull_meV_per_atom": 51, "magnetic_order": "ferromagnetic", "kind_of_order_is_decided_in_this_method": false}, "notes_on_the_results": {"notes": ["The plasma frequency is 3.75 eV in the ab plane and 4.08 along c, with a root mean square of 3.86.", "The resistivity times λ is 14.7 × 10⁻¹⁶ Ω m² in the ab plane and 10.5 along c, with a harmonic mean of 12.9.", "The mean plasma frequency is 3.29 eV for the majority spin and 2.03 eV for the minority spin, which add in squares. In these sums the two spins have 0.32 and 0.42 states per eV and atom, with root-mean-square velocities of 4.28 and 2.31 × 10⁵ m/s. With one relaxation time, the current's spin polarisation is 45%, in favour of the majority spin.", "The remaining notes are on the crystal's structure and ground state.", "The magnetic order is undecided, since the lowest states are too close to rank with confidence."]}, "run_times": {"this_property": ["r²SCAN single point with band energies, 29 runs (13 atoms, 648 k-points, spin-polarised): from 28 s (bands at 293 k-points) to 99 s (bands at 263 k-points) on 16 vCPUs, summing to 27 min.", "BoltzTraP2, band interpolation and Boltzmann transport, 4 runs (13 atoms): from 14 s (20 bands, 404 irreducible k-points) to 33 s (21 bands, 1,311 irreducible k-points) on 4 vCPUs (Intel Xeon), summing to 82 s.", "BoltzTraP2, band interpolation and Boltzmann transport (13 atoms, 21 bands, 3,515 irreducible k-points): 64 s on 32 vCPUs (AMD EPYC).", "Together these used 8.0 vCPU-hours."]}}